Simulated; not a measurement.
{"formula": "Hf4RhN2", "space_group": "Cmcm", "property": "optical response and colour of a metal", "method": {"name": "r²SCAN", "program": "dft", "known_error": "In our tests on 21 metals, its reflectance near 633 nm missed the measured one by 4 percentage points in the median, but by 19 to 28 in copper, TiN and AuAl₂, and in an earlier test by 38 in VN."}, "notes": ["The spectrum is that of independent particles, without local fields or spin–orbit coupling. The free electrons' damping isn't calculated, but taken as 0.1 eV. The transitions between bands are smeared by 0.1 eV, and their lifetimes, which would smooth peaks and dips, are left out.", "A reflectance is a flat surface's at normal incidence, and the colour is that of its mirror reflection in daylight. They and ε are means over polarisations. The film is free-standing and has that mean ε, and the sunlight is AM1.5G. The sphere is far smaller than the wavelength, and a value for a range is a mean over photon energy.", "The lowest plasmon is taken as the first energy at which ε₁ rises through zero with an ε₂ under 2, or under 5 if that zero is sharp. The strongest peak of energy loss can lie far higher. Over 8 eV ε₁ often grazes zero, so the plasmon can be many eV wide, and another zero could have counted. Its energy hasn't been tested against measurement."], "structure": {"cell": {"a": 3.265, "b": 11.018, "c": 11.643}, "sites": [["Hf", "4a", 0, 0, 0], ["Hf", "4c", 0, 0.4253, 0.25], ["Hf", "8f", 0, 0.2673, 0.6092], ["Rh", "4c", 0, 0.1095, 0.25], ["N", "8f", 0, 0.3661, 0.0582]], "relaxed_in": "r²SCAN", "starting_structure": "a calculated one from the Alexandria database"}, "values": {"unscreened_plasma_energy_of_free_electrons_eV": 3.58, "least_unscreened_plasma_energy_over_polarisations_eV": 2.17, "polarisation_of_plasmon_and_onset": "along a", "lowest_plasmon_eV": 18.22, "interband_onset_eV": null, "reflectance_percent": {"450 nm": 40, "550 nm": 48, "633 nm": 55, "650 nm": 56}, "permittivity_at_633_nm": {"ε1": -2.3, "ε2": 14}, "interband_ε2": {"0.5 eV": 64, "0.75 eV": 42, "1 eV": 27, "1.25 eV": 22, "1.5 eV": 21, "2 eV": 13, "3 eV": 10, "5 eV": 7.5}, "plasmonic_quality_−ε1/ε2_at_633_nm": 0.16, "colour_CIELAB": {"L*": 75, "a*": 3, "b*": 9, "C*": 10}, "sunlight_absorbed_by_an_opaque_piece_percent": 46, "daylight_through_a_10_nm_film_percent": 36, "width_of_hyperbolic_range_eV": 0.0, "absorption_of_a_small_sphere_in_water_um2_per_um3": {"400 to 700 nm": 19, "700 to 1350 nm": 4.9}, "mean_interband_ε2_from_800_to_2500_nm": 32}, "ground_state": {"method": "r²SCAN", "program": "dft", "energy_above_hull_meV_per_atom": 26, "magnetic_order": "none"}, "notes_on_the_results": {"notes": ["The free electrons' plasma energy is 3.58 eV (4.6 along a, 3.5 along b and 2.2 along c). The plasmon is given for light polarised along a, where the crystal conducts best. That polarisation's ε₁ first rises through zero at 2.76 eV, but with an ε₂ of 7.2 that is too damped to count as a plasmon. The lowest zero that is sharp, or has little loss, is the plasmon at 18.22 eV.", "Up to 8 eV, the mean ε₂ of the transitions between bands has a local peak of 9.1 at 5.5 eV. For light polarised along a, the ε₂ of the transitions between bands is already over 1 at 0.3 eV, the lowest energy that is looked at, so no onset is given. A clear window, in which it stays under 1 just above the plasmon, is looked for only where the plasmon lies under 5 eV.", "At 633 nm, by axis, ε is −9.2 + 11i along a, −5.8 + 17i along b and 8.2 + 14i along c. Depending on the polarisation, it reflects 65% along a, 59% along b and 42% along c, a contrast of 23 points.", "The absorption of a small sphere of it in water has no strong, clear peak between 0.5 and 5 eV, but rises to 39 μm² per μm³ by 5 eV. The sphere's plasmon needs ε₁ near −3.5 and a small ε₂.", "From 0.60 eV to 2.76 eV, ε₁ is negative for one polarisation and positive for another, and that is the widest of several such stretches. But to count as hyperbolic it has to be larger in size than ε₂ in both, and no such range is 0.05 eV wide. Within that stretch it comes nearest at 1.24 eV, where ε is −25 + 27i along a, 2.3 + 27i along b and 13 + 15i along c."]}, "run_times": {"this_property": ["r²SCAN single point with independent-particle optics (14 atoms, 324 k-points, 248 bands, k·p interpolation between the k-points): 6.6 min on 4 vCPUs (Intel Xeon)."]}}